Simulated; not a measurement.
{"formula": "Fe2Ni3Pd2", "space_group": "C2/m", "property": "magnetic moments under pressure", "method": {"name": "r²SCAN, from cells of slightly less and more volume with the shape and atoms relaxed, at 0 K", "program": "dft", "known_error": "In our tests of r²SCAN on three strongly magnetic metals, the net moment's fall with pressure was within 12% of the measured one in two of them, but three times too small in YFe₂, and in 29 crystals whose d ln m/d ln V was 1 or more, another meta-GGA found no magnetic order in half, and typically differed by a factor of two in the rest."}, "notes": ["The remaining notes are on the crystal's structure and ground state.", "r²SCAN puts the magnetic metals Cr, Fe and Co too low in energy beside many of their compounds, so one that has been made can seem unstable, most of all where that element is among its competing phases.", "r²SCAN can give a metal moments that are too large, or that the real one lacks, and can choose the wrong order."], "structure": {"cell": {"a": 8.358, "b": 3.642, "c": 5.742, "beta": 97.62}, "sites": [["Fe", "4i", 0.1426, 0, 0.4143], ["Ni", "2a", 0, 0, 0], ["Ni", "4i", 0.2894, 0, 0.8506], ["Pd", "4i", 0.4246, 0, 0.2783]], "relaxed_in": "r²SCAN", "starting_structure": "a calculated one from the Alexandria database"}, "values": {"log_moment_slope_with_log_volume": 0.46, "hydrostatic_bulk_modulus_GPa": 187}, "ground_state": {"method": "r²SCAN", "program": "dft", "energy_above_hull_meV_per_atom": 108, "magnetic_order": "ferromagnetic"}, "notes_on_the_results": {"notes": ["With 2% less and more volume (steps of 0.02 in ln V), and the shape and atoms relaxed, in the same magnetic order, the pressure changes by +3.93 and −3.57 GPa, which is a bulk modulus of 187 GPa. Each 1% of volume changes a by 0.39%, b by 0.38% and c by 0.23%, and the angles too.", "The integral of the spin density's size, which is 1.48 μB per atom, changes by −0.95% when squeezed and by +0.89% when stretched, so d ln m/d ln V is 0.46. The net moment changes by −0.066 and +0.060 μB per formula unit."]}, "run_times": {"this_property": ["r²SCAN relaxation in a fixed cell, 9 runs (7 atoms, 1,080 k-points, spin-polarised): from 43 s (1 step) to 1.7 min (4 steps) on 16 vCPUs (Intel Xeon), summing to 9.9 min."]}}